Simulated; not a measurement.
{"formula": "Cu8GeS6", "space_group": "Pmn2_1", "property": "electronic permittivity and Born charges", "method": {"name": "HSE06 perturbation theory, with the ions held, on the structure from r²SCAN", "program": "dft", "known_error": "In our tests of HSE06 on 19 crystals without moments, the electronic permittivity was typically 2% from the measured one, and at worst 35% too low."}, "notes": ["The indices and the reflectance, at normal incidence, hold well below the gap and above the vibrations, and the polarisability is by Clausius and Mossotti's relation. A single permittivity is a mean over directions, and the single index and the reflectance follow from the mean electronic permittivity. The principal indices are listed lowest first, and the birefringence is their spread.", "Tensors have x along a and y in the plane of a and b, and a Born tensor is that of the atom at its site's listed position, with a row for each direction of the field. An element's sites are numbered in the structure's order.", "The structure's stability wasn't tested in HSE06.", "The remaining notes are on the crystal's structure and ground state.", "r²SCAN puts Cu's and Ag's filled d levels too high, so such a compound's gap is typically 0.6 to 1.1 eV too narrow, and can close."], "caution": "Some of these results are doubtful; see the notes after them.", "values": {"electronic_permittivity": 8.14, "refractive_index": 2.85, "principal_refractive_indices": [2.79, 2.875, 2.892], "birefringence": 0.102, "reflectance_below_the_gap": 0.231, "electronic_polarisability_Å3_per_formula_unit": 39.9, "electronic_permittivity_tensor": [[8.27, 0, 0], [0, 7.79, 0], [0, 0, 8.36]], "born_charges_e": [{"site": "Cu1", "mean": 0.93, "tensor": [[0.84, 0, 0], [0, 1.0, 0.05], [0, 0.04, 0.96]]}, {"site": "Cu2", "mean": 0.86, "tensor": [[0.76, 0, 0], [0, 0.83, 0.32], [0, 0.27, 0.99]]}, {"site": "Cu3", "mean": 1.1, "tensor": [[1.05, -0.11, -0.1], [0, 1.16, 0.13], [-0.05, 0.1, 1.08]]}, {"site": "Cu4", "mean": 0.91, "tensor": [[0.8, -0.05, 0.05], [0.06, 0.88, 0.13], [0.1, -0.05, 1.04]]}, {"site": "Cu5", "mean": 0.88, "tensor": [[0.99, -0.15, -0.01], [-0.06, 0.85, -0.09], [-0.04, -0.01, 0.82]]}, {"site": "Ge", "mean": 2.94, "tensor": [[2.76, 0, 0], [0, 3.06, -0.2], [0, -0.23, 3.02]]}, {"site": "S1", "mean": -1.39, "tensor": [[-1.39, 0, 0], [0, -1.38, -0.2], [0, -0.12, -1.39]]}, {"site": "S2", "mean": -1.88, "tensor": [[-1.24, 0, 0], [0, -2.12, 0.2], [0, 0.1, -2.29]]}, {"site": "S3", "mean": -1.73, "tensor": [[-1.95, 0, 0], [0, -1.52, -0.41], [0, -0.23, -1.73]]}, {"site": "S4", "mean": -1.8, "tensor": [[-1.68, 0, 0], [0, -2.21, -0.52], [0, -0.6, -1.5]]}, {"site": "S5", "mean": -1.86, "tensor": [[-1.89, 0.09, -0.47], [0.07, -1.72, 0.06], [-0.52, 0.08, -1.97]]}]}, "structure": {"cell": {"a": 7.007, "b": 6.947, "c": 9.765}, "sites": [["Cu", "2a", 0, 0.1096, 0], ["Cu", "2a", 0, 0.1993, 0.4339], ["Cu", "4b", 0.208, 0.6239, 0.8316], ["Cu", "4b", 0.2348, 0.665, 0.1076], ["Cu", "4b", 0.205, 0.0188, 0.2298], ["Ge", "2a", 0, 0.7482, 0.4828], ["S", "2a", 0, 0.2784, 0.2153], ["S", "2a", 0, 0.512, 0.6352], ["S", "2a", 0, 0.7776, 0.9808], ["S", "2a", 0, 1.0043, 0.6155], ["S", "4b", 0.2396, 0.258, 0.8597]], "relaxed_in": "r²SCAN", "starting_structure": "a measured one from the Crystallography Open Database"}, "ground_state": {"method": "r²SCAN", "program": "dft", "energy_above_hull_meV_per_atom": 71, "magnetic_order": "none"}, "notes_on_the_results": {"notes": ["Those differ slightly, which adds to the error of any difference between the runs, and can by itself fail a check.", "The field's k-mesh was a little too coarse. So HSE06's response is corrected by two thirds of the change that r²SCAN shows from that mesh to a converged one, since HSE06's electronic permittivity changed by about that share in our tests. Uncorrected, the mean electronic permittivity is 7.94.", "Where the gap without exact exchange is narrow or closed, as it is here, HSE06's electronic permittivity can be far off."]}, "run_times": {"this_property": ["HSE06 single point (30 atoms, 24 k-points): 52 s on 16 vCPUs (AMD EPYC).", "HSE06 DFPT permittivity and Born charges with their ground state (30 atoms, 24 k-points): 47 min on 32 vCPUs (Intel Xeon).", "r²SCAN DFPT permittivity and Born charges with their ground state (30 atoms, 24 k-points): 7.1 min on 16 vCPUs (AMD EPYC).", "r²SCAN DFPT permittivity and Born charges with their ground state (30 atoms, 72 k-points, further k-points of its own for the field's response): 3.8 min on 16 vCPUs (AMD EPYC).", "Together these used 28 vCPU-hours."]}}